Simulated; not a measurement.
{"formula": "Cs2InAlSe4", "space_group": "C2", "property": "relaxed structure and formation energy", "method": {"name": "r²SCAN+rVV10", "program": "dft"}, "notes": ["A learned potential took the relaxation's first steps, and DFT finished it. No distortion of lower symmetry was looked for, except any that an order of spins or orbitals brings, so the crystal may be unstable against one.", "The hull is built from a list of measured and predicted phases of these elements, in the same method. Most of those were relaxed by a learned potential and then loosely by DFT, which in a few left the potential's cell as it was.", "A label such as Cs1 counts that element's sites, in the structure's order.", "The formation energy is relative to bcc Cs, fcc In, fcc Al and trigonal Se.", "Our list of phases has no other structure of this formula, so none was compared.", "The gap in r²SCAN+rVV10 is typically 20 to 30% too narrow, by our tests."], "structure": {"cell": {"a": 7.772, "b": 12.456, "c": 6.334, "beta": 114.28}, "sites": [["Cs", "2a", 0, 0, 0], ["Cs", "2b", 0, 0.2814, 0.5], ["In", "2a", 0, 0.636, 0], ["Al", "2b", 0, 0.646, 0.5], ["Se", "4c", 0.1909, 0.7517, 0.8328], ["Se", "4c", 0.1949, 0.5338, 0.3769]], "relaxed_in": "r²SCAN+rVV10", "before_relaxation": {"source": "a calculated one from the Open Quantum Materials Database", "space_group": "C2", "cell": {"a": 8.034, "b": 12.735, "c": 6.392, "beta": 113.26}, "sites": [["Cs", "2a", 0, 0, 0], ["Cs", "2b", 0, 0.2832, 0.5], ["In", "2a", 0, 0.6371, 0], ["Al", "2b", 0, 0.6454, 0.5], ["Se", "4c", 0.1883, 0.7489, 0.8292], ["Se", "4c", 0.1913, 0.5363, 0.3736]]}}, "values": {"formation_energy_eV_per_atom": -1.237, "energy_above_hull_meV_per_atom": 36, "cohesive_energy_eV_per_atom": 3.58, "band_gap_eV": 2.77, "gap_is_direct": false, "least_direct_gap_eV": 2.79, "density_g_per_cm3": 4.3, "volume_Å3_per_atom": 34.93, "magnetic_order": "none", "dimensions_of_bonding": 3, "is_polar": true, "nearest_neighbours_Å": {"Al–Se": 2.41, "In–Se": 2.58, "Cs–Se": 3.7}, "neighbours": {"Cs1": "8 Se at 3.70 to 4.02 Å", "Cs2": "8 Se at 3.71 to 3.93 Å", "In": "4 Se (2 at 2.58 and 2 at 2.59 Å) [InSe₄ tetrahedron, angles 97 to 121°]", "Al": "4 Se at 2.41 Å [AlSe₄ tetrahedron, angles 106 to 114°]", "Se1": "1 Al at 2.41 Å, 1 In at 2.59 Å (Al–Se–In 79°) and 4 Cs at 3.77 to 3.93 Å", "Se2": "1 Al at 2.41 Å, 1 In at 2.58 Å (Al–Se–In 79°) and 4 Cs at 3.70 to 4.02 Å"}, "shortest_distances_of_other_pairs_Å": {"In–Al": 3.17}, "lowest_mixture_of_other_formulas": [{"formula": "CsAlSe2", "space_group": "C2/c", "share_of_atoms": 0.5, "formation_energy_eV_per_atom": -1.388, "structure_is_from": "OQMD"}, {"formula": "CsInSe2", "space_group": "C2/c", "share_of_atoms": 0.5, "formation_energy_eV_per_atom": -1.158, "structure_is_from": "the Materials Project"}], "energy_above_that_mixture_meV_per_atom": 36}, "notes_on_the_results": {"notes": ["Through its 4 Se, In shares edges with 2 Al. Through its 4 Se, Al shares edges with 2 In. That count leaves out Cs.", "No moments survive from a start with parallel spins.", "The band gap is indirect, from a point near k = (0, 0.4, 0) to Γ. At their nearest, the two edges' k-points lie 0.20 Å⁻¹ apart. The least direct gap lies at Γ. Here k is in the reciprocal axes of the conventional cell."], "on_the_method": {"known_error": "On compounds with a large volume per atom in our tests, it missed measured formation enthalpies by 0.06 eV per atom and volumes by 1.7% on average. Its competing phases and elements may have used any of our builds. Put on one zero, their energies agreed within 0.13 meV per atom in nine of ten, but about one magnetic run in fifty ended in another state."}}, "run_times": {"relaxation_and_ground_state": ["The learned potential PET-MAD, first guess at the structure, which DFT may not use (8 atoms): 11 s on 4 vCPUs (AMD EPYC).", "r²SCAN+rVV10 single point, 2 runs (8 atoms): 24 s (36 k-points, spin-polarised) and 25 s (150 k-points) on 4 vCPUs (Intel Xeon).", "r²SCAN+rVV10 relaxation (8 atoms, 36 k-points, 7 steps): 29 s on 4 vCPUs (Intel Xeon).", "r²SCAN+rVV10 single point with band energies (8 atoms, 36 k-points, bands at 98 k-points): 27 s on 16 vCPUs (Intel Xeon).", "r²SCAN+rVV10 single point with band energies (8 atoms, 36 k-points, bands at 20 k-points): 28 s on 4 vCPUs (Intel Xeon).", "Together these used 15 vCPU-minutes."]}}